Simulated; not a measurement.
{"formula": "OsO2", "space_group": "P4_2/mnm", "property": "relaxed structure and ground state", "method": {"name": "BLYP", "program": "dft", "in_general": "The crystal is relaxed with density functional theory in a plane-wave PAW code, using BLYP, a GGA functional, with spin. DFT starts from a learned potential's guess (PET-MAD or PET-OMat) where that lies near the starting structure, and from the starting structure too where the guess goes far. A few collinear magnetic orders are tried wherever a moment survives, and the relaxation keeps the starting symmetry unless such an order lowers it. All this is at 0 K, for perfectly ordered crystals, without zero-point energy, spin–orbit coupling, a Hubbard U or long-range dispersion forces."}, "values": {"volume_Å3_per_atom": 11.25, "density_g_per_cm3": 10.93, "formation_energy_eV_per_atom": -1.049, "band_gap_eV": 0.0, "magnetic_order": "none"}, "structure": {"cell": {"a": 4.567, "c": 3.237}, "sites": [["Os", "2a", 0, 0, 0], ["O", "4f", 0.3075, 0.3075, 0]], "relaxed_in": "BLYP", "starting_structure": "a measured one from the Crystallography Open Database", "before_relaxation": {"space_group": "P4_2/mnm", "cell": {"a": 4.5, "c": 3.184}, "sites": [["Os", "2a", 0, 0, 0], ["O", "4f", 0.3081, 0.3081, 0]]}}, "measured": ["Measured at an unlisted temperature: a = 4.500 Å and c = 3.184 Å (Baur and Khan, Acta Crystallographica B, 1971; COD 9007542). The relaxed volume is 4.7% larger. In the measured cell, the relaxed fractional coordinates put every atom within 0.01 Å of its measured place."], "notes_on_the_results": {"notes": ["Relaxed OsO₂: space group P4_2/mnm, 6 atoms in the primitive cell, 11.25 Å³ per atom, 10.93 g/cm³", "Neighbours: Os has 6 O (2 at 1.99 and 4 at 2.04 Å) [OsO₆ octahedron, angles 75 to 105°]. O has 3 Os (1 at 1.99 and 2 at 2.04 Å). The shortest Os–Os distance is 3.24 Å.", "Formation energy: −1.049 eV per atom, from hcp Os (space group P6_3/mmc) and O₂ molecules.", "Magnetism: no moments. No lower state came from starting with parallel or opposed spins.", "Band gap (BLYP): none, so it is a metal. The density of states at the Fermi level, averaged over about 0.1 eV, is 0.50 per eV per atom."]}, "run_times": {"this_calculation": ["BLYP single point, 13 runs: from 3 s (6 atoms, 300 k-points, light settings) to 8 s (12 atoms, 160 k-points, spin-polarised, light settings) on 4 vCPUs (AMD EPYC), summing to 62 s.", "BLYP relaxation (6 atoms, 588 k-points, 5 steps): 6 s on 4 vCPUs (AMD EPYC).", "BLYP single point with band energies (6 atoms, 648 k-points, bands at 273 k-points): 5 s on 4 vCPUs (AMD EPYC).", "Together these used 4.9 vCPU-minutes."]}}